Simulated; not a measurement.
{"series": "Loss of iPr-amd from M(iPr-amd)2 as a radical, in the gas", "what_changes": "the central atom, M", "about": "These values are gathered from the members' own records, and the series may have further members that aren't given here. A pair of members is compared in the methods that have both. The methods disagree on it if two put it in opposite orders, each by more than any stated margin, and it's otherwise too close to tell if one is within that margin. Signs are counted likewise. A percentage is null where the mean size is within the margin. Agreement between methods doesn't show that they're right.", "quantities": [{"quantity": "the reaction's enthalpy at 298 K, in kJ/mol", "methods_and_checks": [{"for": ["Mg(iPr-amd)2", "Ca(iPr-amd)2", "Sr(iPr-amd)2", "Ba(iPr-amd)2", "Zn(iPr-amd)2", "Ge(iPr-amd)2", "Sn(iPr-amd)2"], "about": "Single points, in Gaussian bases, on PBE0-D3(BJ) structures, with shared vibrational and spin–orbit terms. CCSD(T) is in a triple-zeta basis, with MP2's correction to quadruple zeta. A member may never have been made. The check that follows covers only the members that are marked as within it. On 36 measured main-group bond enthalpies (nearly all to H, halogens or alkyls, and none of them to Ga or In), ωB97M-V is off by a mean of 10 kJ/mol (3.1%), and passes the marks that were set beforehand."}, {"for": ["Mn(iPr-amd)2", "Fe(iPr-amd)2", "Ru(iPr-amd)2", "Co(iPr-amd)2", "Pd(iPr-amd)2", "Pt(iPr-amd)2", "Cu(iPr-amd)2"], "about": "Single points, in Gaussian bases, on PBE0-D3(BJ) structures, with shared vibrational and spin–orbit terms. CCSD(T) is in a triple-zeta basis, with MP2's correction to quadruple zeta. A member may never have been made. The check that follows covers only the members that are marked as within it. On 30 measured transition metals' bond enthalpies (nearly all to F, Cl or methyl, and none of them to Zr or Hf), ωB97M-V is off by a mean of 18 kJ/mol (4.8%), and passes the marks that were set beforehand."}], "members": [{"member": "Mg(iPr-amd)2", "ωB97M-V": 451.8, "PBE0-D3(BJ)": 426.2, "r²SCAN-D4": 419.0, "ωB97M(2)": 438.6}, {"member": "Ca(iPr-amd)2", "ωB97M-V": 437.1, "PBE0-D3(BJ)": 413.5, "r²SCAN-D4": 407.3, "ωB97M(2)": 424.8}, {"member": "Sr(iPr-amd)2", "ωB97M-V": 409.8, "PBE0-D3(BJ)": 386.3, "r²SCAN-D4": 378.0, "ωB97M(2)": 399.3}, {"member": "Ba(iPr-amd)2", "ωB97M-V": 400.6, "PBE0-D3(BJ)": 375.1, "r²SCAN-D4": 366.5, "ωB97M(2)": 388.3}, {"member": "Mn(iPr-amd)2", "ωB97M-V": 404.5, "PBE0-D3(BJ)": 383.7, "r²SCAN-D4": 372.6, "ωB97M(2)": 394.2}, {"member": "Fe(iPr-amd)2", "note": "In ωB97M-V the broken-symmetry quartet (a mixture of spins, with ⟨S²⟩ = 4.11 in ωB97M-V) of Fe(iPr-amd) is only 0 kJ/mol higher, which is too little to be sure of its spin.", "ωB97M-V": 428.5, "PBE0-D3(BJ)": 405.3, "r²SCAN-D4": 399.4, "ωB97M(2)": 423.5}, {"member": "Ru(iPr-amd)2", "note": "The methods disagree on the spin of Ru(iPr-amd): the doublet is lower in ωB97M(2). Every value is for the quartet.", "ωB97M-V": 426.0, "PBE0-D3(BJ)": 423.4, "r²SCAN-D4": 420.7, "ωB97M(2)": 453.8}, {"member": "Co(iPr-amd)2", "ωB97M-V": 412.6, "PBE0-D3(BJ)": 408.5, "r²SCAN-D4": 396.4, "ωB97M(2)": 404.1}, {"member": "Pd(iPr-amd)2", "ωB97M-V": 305.3, "PBE0-D3(BJ)": 310.4, "r²SCAN-D4": 317.3, "ωB97M(2)": 340.4}, {"member": "Pt(iPr-amd)2", "ωB97M-V": 439.8, "PBE0-D3(BJ)": 441.3, "r²SCAN-D4": 428.7, "ωB97M(2)": 467.7}, {"member": "Cu(iPr-amd)2", "ωB97M-V": 264.1, "PBE0-D3(BJ)": 275.6, "r²SCAN-D4": 285.3, "ωB97M(2)": 253.1}, {"member": "Zn(iPr-amd)2", "ωB97M-V": 377.7, "PBE0-D3(BJ)": 364.0, "r²SCAN-D4": 355.1, "ωB97M(2)": 384.4}, {"member": "Ge(iPr-amd)2", "ωB97M-V": 297.8, "PBE0-D3(BJ)": 281.3, "r²SCAN-D4": 269.5, "ωB97M(2)": 304.0}, {"member": "Sn(iPr-amd)2", "ωB97M-V": 307.1, "PBE0-D3(BJ)": 289.9, "r²SCAN-D4": 280.8, "ωB97M(2)": 312.1}], "agreement": {"margin": 4.0, "all methods": {"on_each_member's_sign": {"agree": 14, "disagree": 0}, "on_each_pair's_order": {"agree": 77, "disagree": 5, "too_close_to_tell": 9}}, "PBE0-D3(BJ) against ωB97M-V": {"on_each_member's_sign": {"agree": 14, "disagree": 0}, "on_each_pair's_order": {"agree": 81, "disagree": 2, "too_close_to_tell": 8}, "mean_difference": -12.7, "mean_absolute_difference_as_percent_of_the_mean_size": 4.0, "mean_absolute_difference_in_changes_between_members_as_percent_of_their_mean_size": 20.7}, "r²SCAN-D4 against ωB97M-V": {"on_each_member's_sign": {"agree": 14, "disagree": 0}, "on_each_pair's_order": {"agree": 80, "disagree": 4, "too_close_to_tell": 7}, "mean_difference": -19.0, "mean_absolute_difference_as_percent_of_the_mean_size": 6.2, "mean_absolute_difference_in_changes_between_members_as_percent_of_their_mean_size": 26.7}, "ωB97M(2) against ωB97M-V": {"on_each_member's_sign": {"agree": 14, "disagree": 0}, "on_each_pair's_order": {"agree": 81, "disagree": 3, "too_close_to_tell": 7}, "mean_difference": 1.83, "mean_absolute_difference_as_percent_of_the_mean_size": 3.6, "mean_absolute_difference_in_changes_between_members_as_percent_of_their_mean_size": 26.7}}}]}